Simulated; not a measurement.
{"formula": "MgWTe3O12", "space_group": "P2", "property": "dielectric response", "method": {"name": "r²SCAN perturbation theory, at 0 K", "program": "dft"}, "notes": ["The indices and the reflectance, at normal incidence, hold well below the gap and above the vibrations, and the polarisability is by Clausius and Mossotti's relation. A single permittivity is a mean over directions, and the single index and the reflectance follow from the mean electronic permittivity. The principal indices are listed lowest first, and the birefringence is their spread.", "Tensors have x along a and y in the plane of a and b, and a Born tensor is that of the atom at its site's listed position, with a row for each direction of the field. An element's sites are numbered in the structure's order.", "The listed frequencies are harmonic, at Γ and transverse, with each degenerate set given once, and a negative one is imaginary. Stability away from Γ wasn't calculated.", "The values leave out spin–orbit coupling.", "The remaining notes are on the crystal's structure and ground state.", "The gap in r²SCAN is typically 20 to 30% too narrow, by our tests."], "caution": "Some of these results are doubtful; see the notes after them.", "values": {"static_permittivity": null, "electronic_permittivity": 4.43, "ionic_permittivity": null, "refractive_index": 2.1, "principal_refractive_indices": [1.917, 2.113, 2.267], "birefringence": 0.35, "reflectance_below_the_gap": 0.126, "electronic_polarisability_Å3_per_formula_unit": 29.4, "static_permittivity_tensor": null, "electronic_permittivity_tensor": [[3.72, 0, -0.25], [0, 4.46, 0], [-0.25, 0, 5.09]], "born_charges_e": [{"site": "Mg", "mean": 2.27, "tensor": [[2.25, 0, 0.07], [0, 2.29, 0], [-0.05, 0, 2.27]]}, {"site": "W", "mean": 7.54, "tensor": [[6.11, 0, -1.99], [0, 7.34, 0], [-0.74, 0, 9.16]]}, {"site": "Te1", "mean": 5.98, "tensor": [[5.23, 0, 0.6], [0, 7.14, 0], [-0.25, 0, 5.57]]}, {"site": "Te2", "mean": 5.21, "tensor": [[3.79, 0, 0.72], [0, 6.11, 0], [-0.11, 0, 5.72]]}, {"site": "Te3", "mean": 5.28, "tensor": [[4.07, 0, -0.68], [0, 4.3, 0], [-1.1, 0, 7.49]]}, {"site": "O1", "mean": -1.76, "tensor": [[-1.07, -0.06, 0.01], [-0.07, -1.93, -0.84], [0.06, -0.73, -2.27]]}, {"site": "O2", "mean": -2.04, "tensor": [[-2.23, 1.31, -0.06], [1.18, -2.43, 0.02], [0.73, -0.34, -1.45]]}, {"site": "O3", "mean": -1.99, "tensor": [[-1.3, -0.16, 0.27], [-0.06, -2.21, 0.73], [0.09, 0.74, -2.47]]}, {"site": "O4", "mean": -2.66, "tensor": [[-3.24, -2.22, 0.36], [-2.28, -3.53, 0.47], [0.35, 0.33, -1.21]]}, {"site": "O5", "mean": -2.35, "tensor": [[-1.74, 0.71, -0.11], [0.72, -1.88, -0.74], [0, -1.78, -3.44]]}, {"site": "O6", "mean": -2.34, "tensor": [[-1.14, -0.46, 0.17], [-0.11, -1.61, 0.96], [-0.11, 1.69, -4.27]]}], "infrared_active_frequencies_cm-1": [-145, 56, 64, 73, 137, 150, 159, 161, 187, 206, 210, 214, 237, 247, 262, 266, 292, 308, 314, 329, 335, 341, 367, 374, 383, 398, 407, 433, 453, 476, 499, 502, 529, 548, 556, 568, 583, 594, 621, 642, 650, 651, 664, 667, 689, 714, 760, 870], "permittivity_that_each_adds": null, "other_optical_frequencies_cm-1": [], "highest_polar_longitudinal_frequency_cm-1": 893}, "structure": {"cell": {"a": 5.155, "b": 8.634, "c": 5.193, "beta": 92.36}, "sites": [["Mg", "1a", 0, -0.0049, 0], ["W", "1c", 0.5, 0.6981, 0], ["Te", "1a", 0, 0.3967, 0], ["Te", "1b", 0, 0.2139, 0.5], ["Te", "1d", 0.5, 0.8968, 0.5], ["O", "2e", 0.1889, 0.3797, 0.6889], ["O", "2e", 0.1889, 0.0603, 0.6823], ["O", "2e", 0.2059, 0.2313, 0.1878], ["O", "2e", 0.2538, 0.5462, 0.1042], ["O", "2e", 0.2803, 0.8558, 0.1512], ["O", "2e", 0.3141, 0.731, 0.6826]], "relaxed_in": "r²SCAN", "starting_structure": "a calculated one from the Materials Project"}, "ground_state": {"method": "r²SCAN", "program": "dft", "energy_above_hull_meV_per_atom": 123, "magnetic_order": "none"}, "notes_on_the_results": {"notes": ["The static permittivity is too unsure to count as a result. A vibration at Γ is imaginary, at 145i cm⁻¹, so in r²SCAN the crystal would distort, unless zero-point motion or heat holds it. The ions' response holds only at a minimum. Moving the atoms along the vibration at 145i cm⁻¹ would lower the space group to P1. From the electrons and the real vibrations alone, the static permittivity would be 18.4 along b, and from 9.95 to 50.9 in the plane of a and c, with a mean of 26.4. That leaves out a polar vibration that came out imaginary or at zero, so a real crystal's value may be far higher for a field along that vibration's dipole.", "The lowest optical vibration's kinetic energy is 66% O, 20% W and 14% Te, and the highest one's 97% O.", "By site, the lowest vibration's kinetic energy is 30% O5, 28% O6, 20% W and 11% Te3.", "The remaining notes are on the crystal's structure and ground state.", "Another structure of this formula, one from the Materials Project in space group P2 too but with its atoms arranged differently, lies 11 meV per atom below the crystal."], "on_the_method": {"known_error": "In our tests against measurements, in r²SCAN, electronic permittivities under 5, in transition metals' compounds, were typically 10% off (4 crystals)."}}, "run_times": {"this_property": ["r²SCAN DFPT Γ-point phonons, permittivity and Born charges with their ground state (17 atoms, 72 k-points, further k-points of its own for the field's response): 89 s on 16 vCPUs (Intel Xeon)."]}}